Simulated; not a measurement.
{"formula": "C12H13NO5", "space_group": "P-1", "property": "orbital make-up of the electronic states", "method": {"name": "r²SCAN+rVV10, with Löwdin's projections of the states", "program": "our DFT code", "known_error": "In our tests on 61 crystals, our DFT code and VASP agreed within 0.05 eV on a centre and 1 point on a share nine times in ten, but another choice of orbitals often changes a share by 10 to 60% of itself, and typically moves a centre by 0.1 eV, or by 0.3 for an early metal's d and 0.7 for a metal's p."}, "notes": ["Our DFT code projects the states on free atoms' orbitals, made orthogonal by Löwdin's method, and our own script averages over energy, so counts and shares are approximate.", "A shell's centre is the mean energy of the middle 80% of its filled states, over all its element's atoms, and its marks are the means around their 10% and 90% points. Its count includes its share of the bonds, so a formally empty shell has one too.", "Energies are from the valence-band top, and states are counted down to −12 eV. A shell may have gaps between its marks, so its centre is a mean and needn't be a level. Weight in a distant band can pull a mark far out, and the centre too.", "The shares of the highest filled and the lowest empty state are means over any states that are degenerate with them. Those within 0.3 eV can differ, since a flatter band nearby can outweigh that state.", "The rest of the states lies in shells that aren't named, such as most elements' outer s, or in no orbital, as between the atoms.", "The remaining notes are on the crystal's structure and ground state.", "In a crystal of molecules, the gap in r²SCAN+rVV10 was typically 35 to 45% narrower than by G₀W₀ in our tests."], "caution": "Some of these results are doubtful; see the notes after them.", "values": {"filled_shells": {"C 2p": {"electrons_per_atom": 2.7, "centre_eV": -5.01, "lower_mark_eV": -9.6, "upper_mark_eV": -1.0}, "H 1s": {"electrons_per_atom": 0.6, "centre_eV": -5.83, "lower_mark_eV": -10.6, "upper_mark_eV": -3.3}, "O 2p": {"electrons_per_atom": 4.6, "centre_eV": -3.76, "lower_mark_eV": -8.3, "upper_mark_eV": -0.9}, "N 2p": {"electrons_per_atom": 3.5, "centre_eV": -7.01, "lower_mark_eV": -10.4, "upper_mark_eV": -3.4}}, "shares_within_0.3_eV_of_the_valence_band_top_percent": {"C 2p": 89, "O 2p": 10, "the rest": 1}, "shares_within_0.3_eV_of_the_conduction_band_bottom_percent": {"C 2p": 69, "O 2p": 28, "the rest": 3}, "shares_of_the_highest_filled_state_percent": {"C 2p": 95, "O 2p": 5, "the rest": 1}, "shares_of_the_lowest_empty_state_percent": {"C 2p": 69, "O 2p": 28, "the rest": 3}}, "structure": {"cell": {"a": 8.214, "b": 8.511, "c": 8.745, "alpha": 67.7, "beta": 78.88, "gamma": 82.22}, "sites": [["C", "2i", 0.0069, 0.272, 0.1215], ["C", "2i", 0.0195, 0.3043, 0.3837], ["C", "2i", 0.0419, 0.6425, 0.7661], ["C", "2i", 0.1182, 0.1295, 0.1557], ["C", "2i", 0.1325, 0.1615, 0.4209], ["C", "2i", 0.1774, 0.0789, 0.306], ["C", "2i", 0.2098, 0.1081, 0.7092], ["C", "2i", 0.2197, 0.0652, 0.5589], ["C", "2i", 0.269, 0.6438, 0.1993], ["C", "2i", 0.3085, 0.9334, 0.5187], ["C", "2i", 0.4154, 0.7843, 0.6077], ["C", "2i", 0.4319, 0.3128, 0.8874], ["H", "2i", 0.0178, 0.6293, 0.5302], ["H", "2i", 0.0422, 0.6829, 0.9951], ["H", "2i", 0.1291, 0.5319, 0.797], ["H", "2i", 0.1564, 0.064, 0.0686], ["H", "2i", 0.1722, 0.6077, 0.3075], ["H", "2i", 0.242, 0.7745, 0.1184], ["H", "2i", 0.2753, 0.5588, 0.1311], ["H", "2i", 0.3187, 0.3172, 0.8383], ["H", "2i", 0.3577, 0.9048, 0.7978], ["H", "2i", 0.4173, 0.3947, 0.9597], ["H", "2i", 0.4261, 0.6945, 0.3337], ["H", "2i", 0.46, 0.5025, 0.3294], ["H", "2i", 0.4632, 0.1824, 0.9663], ["O", "2i", 0.1252, 0.2333, 0.7229], ["O", "2i", 0.2849, 0.9409, 0.3656], ["O", "2i", 0.2957, 0.0077, 0.8273], ["O", "2i", 0.4397, 0.7659, 0.7519], ["O", "2i", 0.4737, 0.6834, 0.5335], ["N", "2i", 0.4312, 0.6293, 0.254]], "relaxed_in": "r²SCAN+rVV10", "starting_structure": "a measured one from the Crystallography Open Database"}, "ground_state": {"method": "r²SCAN+rVV10", "program": "our DFT code", "energy_above_hull_meV_per_atom": 178, "magnetic_order": "none"}, "notes_on_the_results": {"notes": ["What a shell has below the lowest energy that is counted, as in the 2s bands of N, O and F, is left out, so its count can be short. That limit may run through a band here, so the marks and centres of H 1s and N 2p may depend on it."]}, "run_times": {"this_property": ["Our DFT code, r²SCAN+rVV10 single point with density of states (62 atoms, 48 k-points, 7×7×7 k-mesh for the density of states): 2.4 min on 16 vCPUs (Intel Xeon)."]}}